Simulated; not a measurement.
{"formula": "TlEu2S3", "space_group": "P-3m1", "property": "band gap", "method": {"name": "HSE06, without phonons or spin–orbit coupling", "program": "dft", "known_error": "In our tests HSE06 left no gap in two magnets that are measured to have one of about 1 eV or more."}, "notes": ["The calculation keeps the crystal's symmetry, so it could miss a gap that needs orbitals or charges to order, or atoms to pair.", "The remaining notes are on the crystal's structure and ground state.", "r²SCAN can make the volume of a compound of divalent Eu 5% too small."], "caution": "The crystal's structure or ground state is in some doubt; see the notes after the results.", "structure": {"cell": {"a": 4.151, "c": 10.652}, "sites": [["Tl", "1a", 0, 0, 0], ["Eu", "2d", "1/3", "2/3", 0.3371], ["S", "1b", 0, 0, 0.5], ["S", "2d", "1/3", "2/3", 0.7958]], "relaxed_in": "r²SCAN+rVV10", "starting_structure": "a guess, made by putting other elements into another crystal's structure, and relaxing or resizing it with learned potentials"}, "values": {"band_gap_eV": 0.0}, "ground_state": {"method": "r²SCAN+rVV10", "program": "dft", "energy_above_hull_meV_per_atom": 0, "band_gap_eV": 0.0, "band_gap_with_spin_orbit_eV": 0.0, "magnetic_order": "antiferromagnetic", "kind_of_order_is_decided_in_this_method": false}, "notes_on_the_results": {"notes": ["The remaining notes are on the crystal's structure and ground state.", "The magnetic order is undecided, since the lowest states are too close to rank with confidence.", "r²SCAN puts europium's filled 4f states too high, which often closes a gap. In that functional the crystal's electrons nearly fill whole bands, so the real one may well be a semiconductor.", "r²SCAN+rVV10 can choose the wrong magnetic order in a metal."]}, "run_times": {"this_property": ["HSE06 single point with band energies (12 atoms, 98 k-points, bands at 6 k-points, spin-polarised): 16 min on 16 vCPUs (Intel Xeon).", "HSE06 single point with band energies (12 atoms, 98 k-points, bands at 6 k-points, spin-polarised): 7.7 min on 32 vCPUs (Intel Xeon).", "PBEsol+U single point (12 atoms, 16 k-points, spin-polarised): 9 s on 4 vCPUs (Intel Xeon).", "PBEsol+U search for the lowest filling of the orbitals (12 atoms, 16 k-points, spin-polarised, light settings): 13 min on 4 vCPUs (Intel Xeon).", "PBEsol+U single point (12 atoms, 16 k-points, spin-polarised): 9 s on 4 vCPUs (Intel Xeon).", "Together these used 9.1 vCPU-hours."]}}